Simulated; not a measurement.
{"formula": "Fr2YCuBr6", "space_group": "Fm-3m", "property": "Bader charges", "method": {"name": "r²SCAN+rVV10, with Bader's analysis of the density", "program": "our DFT code", "known_error": "In our tests on over 100 crystals, our DFT code's and VASP's mean charges of an element differed by 0.01 e in the median, and by about 0.3 e at most, in perchlorates, where our DFT code's match a calculation with all the electrons."}, "notes": ["A Bader charge is not an oxidation state: in a salt it's usually smaller, and in an alloy it also counts how the atoms share the space.", "Our own script averages the atoms' charges, and gives any maximum of the density on a bond between two like atoms of a non-metal or metalloid to those atoms.", "The values leave out spin–orbit coupling.", "The remaining notes are on the crystal's structure and ground state.", "Nearly all the compounds of Fr from which the hull is built are copies of like elements' compounds, so a missing competing phase is likelier than usual.", "r²SCAN binds monovalent Cu in halides too weakly against divalent Cu and the metal, by 0.3 to 0.5 eV for each Cu atom in our tests against measurement. So it makes the real CuCl, CuBr and CuI unstable, and halides with less Cu too stable.", "r²SCAN+rVV10 puts Cu's and Ag's filled d levels too high, so such a compound's gap is typically 1 to 2 eV too narrow, and can close."], "structure": {"cell": {"a": 10.924}, "sites": [["Fr", "8c", 0.25, 0.25, 0.25], ["Y", "4a", 0, 0, 0], ["Cu", "4b", 0.5, 0.5, 0.5], ["Br", "24e", 0.2551, 0, 0]], "relaxed_in": "r²SCAN+rVV10", "starting_structure": "a guess, made by putting other elements into another crystal's structure, with its cell estimated from like compounds, by learned potentials and a fit to DFT's volumes"}, "values": {"mean_charges_e": {"Fr": 0.86, "Y": 2.06, "Cu": 0.64, "Br": -0.74}, "mean_basin_volumes_Å3": {"Fr": 41.1, "Y": 14.7, "Cu": 13.3, "Br": 36.0}}, "ground_state": {"method": "r²SCAN+rVV10", "program": "our DFT code", "energy_above_hull_meV_per_atom": 27, "magnetic_order": "none"}, "run_times": {"this_property": ["Our DFT code, r²SCAN+rVV10 single point with Bader charges (10 atoms, 5×5×5 k-mesh): 39 s on 4 vCPUs (Intel Xeon)."]}}